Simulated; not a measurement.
{"formula": "InAlF4", "space_group": "C2/m", "property": "spin–orbit splittings at the band edges", "method": {"name": "r²SCAN with spin–orbit coupling", "program": "dft", "known_error": "In our tests on 11 semiconductors with no atom heavier than tellurium, r²SCAN's split-off energies were typically 5% under the measured ones (in Carrier and Wei, arXiv:cond-mat/0403409), while its gaps are usually too narrow, and its spin splittings have had only one test against measurement (Sakano et al., arXiv:1205.3005)."}, "notes": ["The bands, and so the gap, were made self-consistent with spin–orbit coupling, with no atom moved.", "The crystal has an inversion, which with time reversal keeps every level twofold, so no band's spins are split.", "Coordinates of k are in the reciprocal axes of the conventional cell.", "The remaining notes are on the crystal's structure and ground state.", "The gap of a halide in r²SCAN+rVV10 is typically 25 to 35% too narrow, by our tests."], "caution": "The crystal's structure or ground state is in some doubt; see the notes after the results.", "values": {"r²SCAN_gap_without_the_coupling_eV": 2.34, "r²SCAN_gap_with_the_coupling_eV": 2.32, "valence_top_at": "near k = (0.67, 0, 0.02)", "conduction_bottom_at": "near k = (0.99, 0.09, 0)", "valence_spin_splitting_meV": 0, "valence_spin_splitting_coefficient_α_eV_Å": 0, "conduction_spin_splitting_meV": 0, "conduction_spin_splitting_coefficient_α_eV_Å": 0}, "structure": {"cell": {"a": 12.509, "b": 5.609, "c": 5.154, "beta": 97.31}, "sites": [["In", "4i", 0.2346, 0, 0.6956], ["Al", "4g", 0, 0.2503, 0], ["F", "4i", 0.0127, 0, 0.2327], ["F", "4i", 0.4836, 0, 0.7671], ["F", "8j", 0.1413, 0.2505, 0.9923]], "relaxed_in": "r²SCAN+rVV10", "starting_structure": "a calculated one from the Alexandria database"}, "ground_state": {"method": "r²SCAN+rVV10", "program": "dft", "energy_above_hull_meV_per_atom": 76, "magnetic_order": "none"}, "notes_on_the_results": {"notes": ["Without the coupling, neither edge is a threefold level that lies clear of the other bands, so no split-off energy is given.", "The remaining notes are on the crystal's structure and ground state.", "The crystal's relaxation began in space group P-1 with 12 atoms in the primitive cell, and ended within 0.03 Å of the higher symmetry of space group C2/m.", "Another structure of this formula, one built by analogy with a form of TlAlF₄, in space group C2/c, lies 53 meV per atom below the crystal."]}, "run_times": {"this_property": ["r²SCAN single point (12 atoms, 60 k-points): 9 s on 4 vCPUs (AMD EPYC).", "r²SCAN single point (12 atoms, 240 k-points): 11 s on 16 vCPUs (Intel Xeon).", "r²SCAN single point with band energies (12 atoms, 60 k-points, bands at 189 k-points): 5 s on 16 vCPUs (AMD EPYC).", "r²SCAN single point with band energies, 2 runs (12 atoms, 60 k-points): 13 s (bands at 35 k-points) and 13 s (bands at 17 k-points) on 4 vCPUs (AMD EPYC).", "r²SCAN+SOC single point with band energies (12 atoms, 60 k-points, with a search for the band edges over many further k-points): 9 s on 16 vCPUs (AMD EPYC).", "Together these used 9.0 vCPU-minutes."]}}